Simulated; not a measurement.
{"formula": "Ca2AuGa5", "space_group": "Cmcm", "property": "Mössbauer parameters", "of": {"nucleus": "197Au"}, "method": {"name": "r²SCAN", "program": "dft", "known_error": "Those of linear gold(I) were 11 to 38% too small, and those of square-planar gold(III) up to 1.9 mm/s off, most of all where the measured one is near zero."}, "notes": ["Spin–orbit coupling is left out, which can move the gradients at and beside Au. In our tests it moved some heavy elements' by next to nothing, and Bi's in Bi₂Se₃ by over half.", "The line was fitted to shifts from −1.47 to +2.45 mm/s, so one outside that range may be further off."], "values": {"sites": {"Au": {"isomer_shift_mm_per_s": null, "quadrupole_splitting_mm_per_s": 3.45, "Vzz_1e21_V_per_m2": 32.5, "asymmetry": 0.08, "Vzz_axis": "along a"}}}, "structure": {"cell": {"a": 4.256, "b": 16.736, "c": 9.138}, "sites": [["Ca", "4a", 0, 0, 0], ["Ca", "4c", 0, 0.1956, 0.25], ["Au", "4c", 0, 0.5538, 0.25], ["Ga", "4c", 0, 0.4033, 0.25], ["Ga", "8f", 0, 0.1921, 0.6069], ["Ga", "8f", 0, 0.3525, 0.5253]], "relaxed_in": "r²SCAN", "starting_structure": "a calculated one from the Alexandria database"}, "ground_state": {"method": "r²SCAN", "program": "dft", "energy_above_hull_meV_per_atom": 29, "magnetic_order": "none"}, "notes_on_the_results": {"notes": ["The parameters are for atoms at rest. Velocities are for the γ ray of 77.3 keV. The splitting has the sign of eQVzz, for the ground level's tabulated quadrupole moment Q of +547 mb (Stone, IAEA, INDC(NDS)-0833, 2021).", "At Au the isomer shift comes out as +4.32 mm/s.", "By Löwdin's projections in the DFT code, Au's d orbitals hold 9.61 electrons, and dxy + dx²−y² − (dxz + dyz)/2 − dz² is −0.06, with z along the axis of Vzz. These counts move charge from anions to cations, so they compare only between sites with like neighbours, and to about 0.03 electron. A positive imbalance makes Vzz more positive, but uneven p orbitals, which aren't counted, often outweigh it.", "The isomer shift is against a source in Pt, from the density at the nucleus by a straight line that is fitted to the measured shifts of 12 sites. It misses those by nearly a fifth of their range, so the shift isn't given as a value."]}, "run_times": {"this_property": ["r²SCAN single point with electric field gradients (16 atoms, 600 k-points): 94 s on 4 vCPUs (Intel Xeon).", "r²SCAN single point with electric field gradients on a coarser k-mesh as a check (16 atoms, 270 k-points): 44 s on 4 vCPUs (Intel Xeon).", "r²SCAN single point (16 atoms, 270 k-points): 22 s on 16 vCPUs (AMD EPYC).", "Together these used 15 vCPU-minutes."]}}